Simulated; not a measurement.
{"formula": "AgBiSBr2", "space_group": "Cmcm", "property": "Bader charges", "method": {"name": "r²SCAN+rVV10, with Bader's analysis of the density", "program": "our DFT code", "known_error": "In our tests on over 100 crystals, our DFT code's and VASP's mean charges of an element differed by 0.01 e in the median, and by about 0.3 e at most, in perchlorates, where our DFT code's match a calculation with all the electrons."}, "notes": ["A Bader charge is not an oxidation state: in a salt it's usually smaller, and in an alloy it also counts how the atoms share the space.", "Our own script averages the atoms' charges, and gives any maximum of the density on a bond between two like atoms of a non-metal or metalloid to those atoms.", "The values leave out spin–orbit coupling.", "The remaining notes are on the crystal's structure and ground state.", "The ground state's two gaps alone don't show whether spin–orbit coupling has inverted the bands.", "r²SCAN+rVV10 puts Cu's and Ag's filled d levels too high, so such a compound's gap is typically 1 to 2 eV too narrow, and can close.", "With spin–orbit coupling a gap in r²SCAN+rVV10 is usually too narrow, unless the bands are inverted, so it needn't be nearer the real one than the gap without."], "structure": {"cell": {"a": 4.048, "b": 13.956, "c": 9.139}, "sites": [["Ag", "4a", 0, 0, 0], ["Bi", "4c", 0, 0.2979, 0.25], ["S", "4c", 0, 0.923, 0.25], ["Br", "8f", 0, 0.3492, 0.5641]], "relaxed_in": "r²SCAN+rVV10", "starting_structure": "a calculated one, made by putting other elements into a structure from the Materials Project or the Crystallography Open Database and relaxing it with the learned potential PET-OMat"}, "values": {"mean_charges_e": {"Ag": 0.5, "Bi": 1.41, "S": -0.78, "Br": -0.57}, "mean_basin_volumes_Å3": {"Ag": 20.0, "Bi": 22.7, "S": 25.8, "Br": 30.3}}, "ground_state": {"method": "r²SCAN+rVV10", "program": "our DFT code", "energy_above_hull_meV_per_atom": 0, "magnetic_order": "none"}, "run_times": {"this_property": ["Our DFT code, r²SCAN+rVV10 single point with Bader charges (10 atoms, 144 k-points): 27 s on 4 vCPUs (Intel Xeon)."]}}